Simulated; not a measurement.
{"formula": "KSn2Cl5", "space_group": "I4/mcm", "property": "relaxed structure and formation energy", "method": {"name": "r²SCAN+rVV10", "program": "dft", "known_error": "On compounds with a large volume per atom in our tests, it missed measured formation enthalpies by 0.06 eV per atom and volumes by 1.7% on average. Its competing phases and elements may have used any of our builds. Put on one zero, their energies agreed within 0.13 meV per atom in nine of ten, but about one magnetic run in fifty ended in another state."}, "notes": ["A learned potential took the relaxation's first steps, and DFT finished it. No distortion of lower symmetry was looked for, except any that an order of spins or orbitals brings, so the crystal may be unstable against one.", "The values with spin–orbit coupling rest on a further run, with no atom moved. All the others leave it out.", "The hull is built from a list of measured and predicted phases of these elements, in the same method. Most of those were relaxed by a learned potential and then loosely by DFT, which in a few left the potential's cell as it was.", "A label such as Cl1 counts that element's sites, in the structure's order.", "The formation energy is relative to bcc K, grey Sn and Cl₂ molecules.", "Our list of phases has no other structure of this formula, so none was compared.", "The gap of a halide in r²SCAN+rVV10 is typically 25 to 35% too narrow, by our tests."], "values": {"formation_energy_eV_per_atom": -1.514, "energy_above_hull_meV_per_atom": 0, "cohesive_energy_eV_per_atom": 3.32, "band_gap_eV": 3.16, "gap_is_direct": false, "least_direct_gap_eV": 3.29, "density_g_per_cm3": 3.5, "volume_Å3_per_atom": 26.88, "magnetic_order": "none", "formation_energy_with_spin_orbit_eV_per_atom": -1.507, "band_gap_with_spin_orbit_eV": 3.1, "least_direct_gap_with_spin_orbit_eV": 3.23, "dimensions_of_bonding": 3, "is_polar": false, "nearest_neighbours_Å": {"Sn–Cl": 2.6, "K–Cl": 3.33}, "neighbours": {"K": "10 Cl (8 at 3.33 and 2 at 3.43 Å)", "Sn": "8 Cl (2 at 2.60, 2 at 2.93 and 4 at 3.29 Å, the nearest two 93° apart)", "Cl1": "4 Sn at 2.93 Å and 2 K at 3.43 Å", "Cl2": "3 Sn (1 at 2.60 and 2 at 3.29 Å) and 2 K at 3.33 Å"}, "shortest_distances_of_other_pairs_Å": {"Sn–Sn": 3.86}, "lowest_mixture_of_other_formulas": [{"formula": "KSnCl3", "space_group": "Pnma", "share_of_atoms": 0.625, "formation_energy_eV_per_atom": -1.668, "structure_is_by_analogy": true}, {"formula": "SnCl2", "space_group": "Pnma", "share_of_atoms": 0.375, "formation_energy_eV_per_atom": -1.218, "structure_is_from": "the Materials Project"}], "energy_above_that_mixture_meV_per_atom": -15}, "structure": {"cell": {"a": 7.92, "c": 13.712}, "sites": [["K", "4a", 0, 0, 0.25], ["Sn", "8h", 0.1723, 0.6723, 0], ["Cl", "4c", 0, 0, 0], ["Cl", "16l", 0.168, 0.668, 0.3626]], "relaxed_in": "r²SCAN+rVV10", "before_relaxation": {"source": "a calculated one from the Materials Project", "space_group": "I4/mcm", "cell": {"a": 8.033, "c": 14.064}, "sites": [["K", "4a", 0, 0, 0.25], ["Sn", "8h", 0.1758, 0.6758, 0], ["Cl", "4c", 0, 0, 0], ["Cl", "16l", 0.1702, 0.6702, 0.3652]]}}, "notes_on_the_results": {"notes": ["Through its 8 Cl, Sn shares faces with 5 Sn, and corners with 2 Sn. That count leaves out K.", "The relaxed crystal is itself among the listed phases, one from the Materials Project, and the Materials Project or the COD lists a sample in its space group.", "No moments survive from a start with parallel spins.", "The band gap is indirect, from a point near k = (0.31, 0.31, 1) to the zone-boundary point k = (0, 0, 1). The least direct gap lies at the zone-boundary point k = (0, 0, 1). Here k is in the reciprocal axes of the conventional cell."]}, "run_times": {"relaxation_and_ground_state": ["r²SCAN+rVV10 single point, 3 runs (16 atoms): from 9 s (16 k-points) to 19 s (5×5×5 k-mesh) on 4 vCPUs (AMD EPYC), summing to 42 s.", "r²SCAN+rVV10 relaxation (16 atoms, 3×3×3 k-mesh, 8 steps): 11 s on 16 vCPUs (AMD EPYC).", "r²SCAN+rVV10 single point with band energies, 2 runs (16 atoms, 3×3×3 k-mesh): 10 s (bands at 42 k-points) and 12 s (bands at 32 k-points) on 16 vCPUs (AMD EPYC).", "r²SCAN+rVV10+SOC single point with band energies (16 atoms, 16 k-points, bands at 9 k-points): 12 s on 16 vCPUs (AMD EPYC).", "Together these used 15 vCPU-minutes."]}}